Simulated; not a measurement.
{"fragment": "AlBrCl", "formula": "AlBrCl", "face": "Al₃Ti(110)", "about": "Part of a network of reactions for the thermal atomic layer deposition of Al3Ti on itself. The slab was cut from the crystal at rev-vdW-DF2's lattice (a = 3.833, c = 8.610 Å), and is 8.1 Å thick, with its lowest 57% of atoms held and Al outermost. In rev-vdW-DF2 it had the lowest surface energy of 23 endings of 9 low-index faces that aren't polar, each in its smallest cell, at chemical potentials midway between those of the film's equilibria with its two neighbouring solids. In rev-vdW-DF2's tests of this slab with Cl, CO and an adatom, a finer k-mesh than the energies' moved an energy of adsorption by up to 0.03 eV (1.9%), a wider cell (where the site was the same) by 0.007 eV (0.5%), and more held layers by 0.07 eV (4.5%), where the percentages are of those energies' mean size.", "method": "Plane-wave PAW DFT. rev-vdW-DF2 made the structures and vibrations, from starts that learned potentials proposed, and r²SCAN+rVV10, optB88-vdW and RPBE are single points on those structures. optB88-vdW is close kin to rev-vdW-DF2, so their agreement shows little, and RPBE has no dispersion, so it binds large fragments too weakly. A star marks what is adsorbed. Each fragment is alone in its cell on a clean face, where a film that grows is crowded and rough. Energies are electronic, with no zero-point energy unless they say so. The slab is Al66Ti18, with its lowest 48 atoms held, in a cell of 1.40 nm² by 25 Å, with a dipole correction. Its k-mesh is 2×2 shifted for structures and 3×3 shifted for energies, which are extrapolated from a Gaussian smearing of 0.2 eV. Each energy had a search for lower electronic states. rev-vdW-DF2's also tested for a magnet, and the other methods have spin only where it found one. Free molecules and solids were relaxed in rev-vdW-DF2 too, in cells and meshes of their own, and each method has one cutoff for them and the slab. Atoms count as bonded within 1.22 times the sum of their covalent radii plus 0.1 Å, and hollows of different stacking aren't told apart. Wavenumbers are with the slab held still, so by the reduced mass the stretch of a bond to one of its atoms is too low, by up to about half where that atom is much the lighter.", "search": "The learned potential PET-MAD relaxed 112 starts, which were made by docking it at random sites. It then tried 64 changes to the lowest. Another learned potential relaxed 144 more starts. DFT relaxed 3 of the proposed structures.", "known_errors": ["Against 9 binding energies of H, O and small molecules on Ru, Rh and Ir, derived from measurements, the mean absolute error was 0.33 eV (29% of the mean size) in rev-vdW-DF2, 0.49 (43%) in r²SCAN+rVV10, 0.33 (29%) in optB88-vdW and 0.29 (25%) in RPBE. In rev-vdW-DF2, all of them were too strong. RPBE's error is mostly that of NH₃ and two alkanes, which it binds too weakly or not at all. In rev-vdW-DF2, 7 differences between them of over 0.2 eV (0.61 on average) were 25% off, and 100% had the right sign. So rev-vdW-DF2 missed our pass mark (0.2 eV and 25%, with differences under 50% off and 85% right in sign). Trends between faces are barely tested. No measured case had a halogen, a precursor or a large ligand, or was on Mo or a compound.", "In all 26 whole reactions that were checked against tabulated enthalpies (of metal halides, carbonyls and RuO₄), all four methods put the way from the gaseous precursor to the film too far uphill, by a mean 1.6 to 1.9 eV a molecule (47% to 57% of the mean size). Their spread doesn't show this error, and how it's shared among the steps is unknown.", "A random 75 early fragments were searched again, about three times as hard and from another seed. In rev-vdW-DF2 that found a state over 0.1 eV lower (3% of a mean formation energy) in 6 of them, by at most 0.8 eV. The larger ones among them had had about 50 to 65 starts on PET-MAD, where later ones have 112."], "first_starts_that_became_something_else_on_PET-MAD": {"AlCl* + Br*": 2, "AlBr* + Cl*": 1}, "formation_energy_eV": {"reaction": "Al(solid) + HBr(g) + HCl(g) → AlBrCl* + H2(g)", "rev-vdW-DF2": -3.52, "r²SCAN+rVV10": -3.64, "optB88-vdW": -3.68, "RPBE": -2.9, "range": "0.78 eV, 23% of their mean size (0.16 eV without RPBE)", "signs": "agree"}, "in_rev-vdW-DF2": {"bonded": "Al to 4 Al and 1 Ti; Br to 1 Al; Cl to 1 Al", "bonds_to_the_slab_Å": {"Al1–Ti(s)": [2.58], "Al1–Al(s)": [2.87, 2.89, 2.89, 2.91], "Br2–Al(s)": [2.85], "Cl3–Al(s)": [2.64]}, "own_bonds_Å": {"Al1–Br2": 2.4, "Al1–Cl3": 2.24}, "bader_charge_e": -0.73, "bader_charges_e": {"Al1": 0.9, "Br2": -0.78, "Cl3": -0.85}, "work_function_eV": {"clean": 4.3, "with_it": 4.54}, "d_band_centre_of_the_bonded_atoms_when_clean_eV": 1.23, "largest_move_of_a_slab_atom_Å": 0.1, "wavenumbers_cm-1": "31 36 57 92 107 150 169 346 393", "structure_Å": "Al1 0.00 0.00 1.29; Br2 1.25 -1.41 2.77; Cl3 -1.22 1.39 2.57; Ti(s) 0.02 -0.01 -1.28; Al(s) -1.37 -2.17 -0.04; Al(s) 1.40 2.15 -0.04; Al(s) 1.43 -2.20 0.05; Al(s) -1.40 2.18 0.06"}, "run_times": ["a search for a fragment's poses with the learned potential PET-MAD (87 atoms): 437 s on 16 vCPUs (AMD EPYC).", "relaxations with a learned potential, and not DFT (87 atoms): 21 s on one shared H100.", "rev-vdW-DF2 relaxation of a slab, 4 runs (84 to 87 atoms): 22 to 126 s each on 16 vCPUs (AMD EPYC).", "rev-vdW-DF2 single point on a slab, with a search for lower electronic states, 3 runs (84 to 87 atoms): 16 to 316 s each on 16 vCPUs (AMD EPYC, Intel Xeon).", "r²SCAN+rVV10 single point on a slab, with a search for lower electronic states, 2 runs (84 to 87 atoms): 87 to 99 s each on 16 vCPUs (AMD EPYC).", "optB88-vdW single point on a slab, with a search for lower electronic states, 2 runs (84 to 87 atoms): 23 to 49 s each on 16 vCPUs (AMD EPYC).", "RPBE single point on a slab, with a search for lower electronic states, 2 runs (84 to 87 atoms): 21 to 22 s each on 16 vCPUs (AMD EPYC).", "rev-vdW-DF2 force constants of an adsorbate by finite differences in the DFT code (87 atoms): 274 s on 16 vCPUs (Intel Xeon)."]}